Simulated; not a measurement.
{"formula": "Ca2Bi10O17", "space_group": "P1", "property": "one free layer's structure and bands, and the energy to peel it off the crystal", "method": {"name": "r²SCAN+rVV10, with HSE06 for the gap that is marked so", "program": "dft", "known_error": "In our tests its exfoliation energies lay within the wide scatter of measurements for three crystals and 35% under the one measurement for a fourth, the gaps of 11 monolayers were on average a fifth narrower than tunnelling spectra give on a substrate (which itself narrows them), and the ionisation energies of three dichalcogenides were within 0.15 eV of the usual values on a substrate, so that with the narrow gaps their affinities came out 0.4 to 0.6 eV too large, while wide-gap BN's ionisation energy was 1.5 eV too small. Those tests were all without HSE06."}, "notes": ["A layer's two faces differ, and the crystal's layers all point one way, so the free layer's energy includes that of the field across it, which the crystal lacks.", "Here k is in the reciprocal vectors of the layer's cell.", "The layer is polar, so its ionisation energies and affinities are for its lower face and then its upper one, by the heights in its structure.", "The layer's other figures leave out spin–orbit coupling.", "The layer was relaxed with about 14 Å of vacuum between its images, keeping its symmetry, and wasn't tested for distortions or unstable vibrations. Its cell is converged to about 0.3% by its stress, with any steps made between relaxations in fixed cells.", "The space group and the ground state are the bulk crystal's, as are the sizes of the errors in the later notes, though their warnings about the method hold for the layer too.", "The remaining notes are on the crystal's structure and ground state.", "Without spin–orbit coupling, a wide gap in r²SCAN+rVV10 of an oxide of Bi is typically within about 10% of the measured edge of absorption.", "With spin–orbit coupling a gap in r²SCAN+rVV10 is usually too narrow, so it needn't be nearer the real one than the gap without."], "caution": "Some of these results are doubtful; see the notes after them.", "structure": {"free_layer": {"layer_group_in_its_standard_setting": "p1", "cell": {"a": 7.136, "b": 7.371, "gamma": 103.95}, "columns": ["element", "x", "y", "height_Å"], "atoms": [["Ca", 0.9831, 0.941, 0.035], ["Ca", 0.4952, 0.569, 0.255], ["Bi", 0.747, 0.6364, -3.167], ["Bi", 0.3293, 0.2575, -2.866], ["Bi", 0.8219, 0.1415, -2.847], ["Bi", 0.2459, 0.7673, -2.627], ["Bi", 0.983, 0.4523, -0.171], ["Bi", 0.5007, 0.0815, 0.084], ["Bi", 0.1744, 0.2818, 2.869], ["Bi", 0.7183, 0.8216, 2.983], ["Bi", 0.6828, 0.2833, 3.437], ["Bi", 0.2121, 0.7529, 3.536], ["O", 0.6842, 0.3515, -3.536], ["O", 0.4534, 0.5934, -2.977], ["O", 0.4885, 0.9977, -2.394], ["O", 0.0576, 0.3847, -2.209], ["O", 0.102, 0.009, -2.084], ["O", 0.8011, 0.6466, -1.137], ["O", 0.4502, 0.3152, -1.033], ["O", 0.788, 0.1526, -0.751], ["O", 0.2436, 0.7007, -0.591], ["O", 0.1468, 0.2519, 0.845], ["O", 0.6821, 0.8515, 0.995], ["O", 0.6274, 0.3223, 1.432], ["O", 0.0596, 0.8583, 2.141], ["O", 0.3655, 0.5835, 2.508], ["O", 0.9846, 0.4634, 3.204], ["O", 0.4923, 0.9773, 3.286], ["O", 0.8715, 0.1049, 3.35]], "relaxed_in": "r²SCAN+rVV10"}, "bulk_crystal": {"cell": {"a": 7.365, "b": 7.161, "c": 9.818, "alpha": 94.36, "beta": 103.15, "gamma": 104.34}, "sites": [["Ca", "1a", 0, 0, 0], ["Ca", "1a", 0.6227, 0.5106, 0.9799], ["Bi", "1a", 0.2355, 0.1349, 0.6963], ["Bi", "1a", 0.2123, 0.6278, 0.6357], ["Bi", "1a", 0.3117, 0.895, 0.3042], ["Bi", "1a", 0.4164, 0.4034, 0.3036], ["Bi", "1a", 0.5182, 1.0058, 1.0177], ["Bi", "1a", 0.6837, 0.1564, 0.6322], ["Bi", "1a", 0.7681, 0.6712, 0.6896], ["Bi", "1a", 0.8203, 0.8345, 0.3311], ["Bi", "1a", 0.9201, 0.3176, 0.2816], ["Bi", "1a", 1.1359, 0.518, 0.9833], ["O", "1a", 0.0316, 0.8154, 0.6373], ["O", "1a", 0.1451, 0.1606, 0.2268], ["O", "1a", 0.1579, 0.5546, 0.2726], ["O", "1a", 0.2424, 0.8179, 0.0822], ["O", "1a", 0.409, 0.4861, 0.1106], ["O", "1a", 0.2692, 0.1425, 0.9085], ["O", "1a", 0.3324, 0.6226, 0.8504], ["O", "1a", 0.3972, 0.9358, 0.6552], ["O", "1a", 0.5492, 0.3247, 0.7452], ["O", "1a", 0.5547, 0.7815, 0.3839], ["O", "1a", 0.5287, 0.1204, 0.2334], ["O", "1a", 0.7673, 0.5376, 0.3114], ["O", "1a", 0.7396, 0.8422, 0.1142], ["O", "1a", 0.7878, 0.2764, 0.0649], ["O", "1a", 0.8258, 0.0154, 0.7759], ["O", "1a", 0.8816, 0.6788, 0.9007], ["O", "1a", 0.9264, 0.4404, 0.6709]], "relaxed_in": "r²SCAN+rVV10", "starting_structure": "a calculated one from the Alexandria database"}}, "values": {"exfoliation_energy_meV_per_Å2": 25.4, "exfoliation_energy_meV_per_atom": 45, "layer_band_gap_eV": 3.23, "layer_gap_is_direct": null, "layer_least_direct_gap_eV": 3.23, "layer_least_direct_gap_at": "k = (0, 0.5)", "layer_band_gap_hse06_eV": 3.9, "layer_band_gap_with_spin_orbit_eV": 2.94, "layer_ionisation_energy_eV": [4.96, 4.68], "layer_electron_affinity_eV": [1.74, 1.45], "layer_step_in_vacuum_level_eV": 0.29, "layer_magnetic_order": "none", "layer_thickness_between_outermost_nuclei_Å": 7.07, "layer_strain_when_freed_percent": {"least": -0.5, "greatest": 0.4}, "layer_spacing_in_the_crystal_Å": 9.47, "shortest_contact_between_layers_Å": 3.09}, "ground_state": {"method": "r²SCAN+rVV10", "program": "dft", "energy_above_hull_meV_per_atom": 38, "magnetic_order": "none"}, "notes_on_the_results": {"notes": ["The layer's gap comes out indirect, with its valence top at k = (0, 0.5) and its conduction bottom at k = (0.5, 0), but by under 0.1 eV, too little for the method to settle.", "In HSE06, by the DFT code, at the same positions and without spin–orbit coupling or a dipole correction, the layer's gap is 3.90 eV, direct or nearly so. The crystal's gap in HSE06 is 3.47 eV.", "In the DFT code's r²SCAN+rVV10, with no dipole correction, the layer's gap is 2.94 eV with spin–orbit coupling and 3.23 eV without. The edges weren't searched for, so the gap with it may be narrower.", "The shortest contact between the crystal's layers is Bi–O, which may be partly a chemical bond, unlike those in the van der Waals crystals of our tests.", "The remaining notes are on the crystal's structure and ground state.", "The crystal's relaxation moved far from the starting structure.", "The ground state's band edges weren't searched for again with spin–orbit coupling, so its gap with that may be too wide."]}, "run_times": {"this_property": ["r²SCAN+rVV10 single point, 13 runs (29 atoms): from 14 s (9 k-points, cell with vacuum) to 25 s (36 k-points) on 16 vCPUs (AMD EPYC), summing to 4.4 min.", "r²SCAN+rVV10 relaxation in a fixed cell, 5 runs (29 atoms, 12 k-points, cell with vacuum): from 33 s to 46 s (both of those: 8 steps) on 16 vCPUs (AMD EPYC), summing to 3.4 min.", "r²SCAN+rVV10 single point with band energies, 6 runs (29 atoms, 12 k-points, cell with vacuum): from 34 s (bands at 15 k-points) to 1.7 min (bands at 63 k-points) on 16 vCPUs (AMD EPYC), summing to 6.9 min.", "HSE06 single point with band energies, 2 runs (29 atoms): 51 s (24 k-points, bands at 7 k-points) and 2.2 min (9 k-points, bands at 6 k-points, cell with vacuum) on 32 vCPUs (AMD EPYC).", "r²SCAN+rVV10+SOC single point with band energies (29 atoms, 9 k-points, bands at 11 k-points, cell with vacuum): 74 s on 16 vCPUs (AMD EPYC).", "Together these used 5.9 vCPU-hours."]}}